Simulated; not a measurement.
{"molecule": "Ir(acac)(chd)", "what": "How (acetylacetonato)(1,3-cyclohexadiene)iridium ionises, takes up an electron and breaks into ions, in the gas", "formula": "C11H15IrO2", "ligands": {"acac": "acetylacetonato", "chd": "1,3-cyclohexadiene"}, "about": "Each species is calculated as one molecule in vacuum, in its lowest form found. Molecules are chosen to fill series, and some have never been made.", "series": ["The ions of M(acac)(chd), in the gas", "The ions of Ir(chd)X, in the gas", "The ions of Ir(acac)L (L neutral), in the gas", "Ions by the loss of acac from M(acac)(chd), in the gas", "Ions by the loss of X from Ir(chd)X, in the gas", "Ions by the loss of acac from Ir(acac)L (L neutral), in the gas", "Ions by the loss of chd from M(acac)(chd), in the gas", "Ions by the loss of chd from Ir(chd)X, in the gas", "Ions by the loss of L from Ir(acac)L (L neutral), in the gas"], "method": {"program": "PySCF 2.15.1, with density fitting. Our own code converges most of its orbitals, by direct minimisation, moves the atoms, and does some of its sums in a faster order.", "structures": "Relaxed in ωB97X-D3(BJ) and def2-TZVP (def2-SVP on C and H past 12 atoms), with core potentials beyond Kr, and with diffuse s and p functions for an anion. Differences of its forces gave the harmonic vibrations. Hirshfeld's charges and spins rest on spherical, spin-restricted Hartree–Fock atoms in their ground configurations, with fractional fillings.", "search": "A neutral's shapes, conformers and spins were searched with the learned potential OrbMol-v2, and then with DFT. Each ion was relaxed in its likely spins, first in def2-SVP, from the neutral's structure, from forms that the potential proposed and, with up to 8 atoms, from stretched and bent ones. It's the lowest form that any start reached, even if its bonds changed. Other isomers weren't searched for, and may lie lower.", "energies": "Differences of single points on those structures, with all electrons and scalar relativity (X2C), in x2c-TZVPPall with diffuse s, p and d functions (on H, x2c-TZVPall with a diffuse s). Each electronic state is the lowest found in ωB97X-D3(BJ), and the other methods start from it. Open shells are unrestricted, and so is a singlet where that was found to lower it. The main method is ωB97M-V, whose VV10 term is added after convergence, and B2GP-PLYP is a double hybrid. Each species has the spin that is lowest in ωB97M-V, unless all three other functionals put another lower. PBE0, and r²SCAN more so, tend to spread a hole or an extra electron too widely, which makes such ions too stable. An anion counts only if it holds its electron, in ωB97M-V and at its own structure, since the energy of one that doesn't depends on the basis.", "shared_terms": "Every method's value includes the same spin–orbit shift, from two-component X2C with Boettger's screening, in a split-valence basis, with 30% exact and 70% non-collinear Slater exchange, whose spin part is scaled where a transition metal's spin would otherwise change. In tests that scaling itself lowered a state by up to 0.14 eV (2% of an ionisation energy), and which states had it isn't recorded. The shift can also miss much of a degenerate level's lowering, which matters most in small radicals of heavy metals. Adiabatic values and thresholds are for 0 K, with the same unscaled zero-point energies. Vertical ones have none. An affinity is positive where the anion lies below the neutral.", "neutrals_whose_search_was_refined_in_PBE0-D3(BJ)_in_dft": ["Ir(acac)(chd)", "Ir(chd)", "acac", "Ir(acac)", "chd"]}, "checks_against_measurements": ["On 24 measured vertical ionisation energies of transition metals' compounds (d⁰ and d¹⁰ halides and oxides, metallocenes and two carbonyls), ωB97M-V is off by a mean of 0.22 eV (2.3%), which passes the limit of 5% that was set beforehand, as do its trends. It had no case like this one, so this counts as unchecked.", "On 23 measured adiabatic ionisation energies of transition metals' compounds (small oxides, carbonyls, Cp compounds and three monofluorides), ωB97M-V is off by a mean of 0.22 eV (2.9%), which passes the limit of 5% that was set beforehand, as do its trends. It had no case like this one, so this counts as unchecked.", "On 36 measured adiabatic electron affinities of transition metals' compounds (mostly oxides and carbonyls, with only two halides), ωB97M-V is off by a mean of 0.20 eV (9.8%), which passes the limit of 12% that was set beforehand, as do its trends. It had no case like this one, so this counts as unchecked.", "On 14 measured vertical detachment energies (two thirds of them of metal halides' closed-shell anions), ωB97M-V is off by a mean of 0.13 eV (2.7%), but that is too few to judge. It gave no value for 1 more. Its mean signed error is -2.0%, and its largest is 0.22 eV. Its differences between related molecules are 17% off, and 5 of the 5 that are clearly not zero have the right sign. The other methods' mean errors are PBE0-D3(BJ) 11.1% on 14, r²SCAN-D4 15.0% on 14, B2GP-PLYP-D3(BJ) 5.4% on 14, CCSD(T) 1.2% on 14.", "On 16 measured thresholds of dissociative ionisation (of halomethanes, three hydrides and three carbonyls), ωB97M-V is off by a mean of 0.25 eV (2.1%), which passes the limit of 3% that was set beforehand, as do its trends. It had no case like this one, so this counts as unchecked.", "Vertical affinities and the other thresholds have no check of their own."], "check_of_the_search": "120 of these molecules, of up to 25 atoms, were drawn at random and calculated again from other starts, with twice the search. Of 63 main-group ones, 59 kept their ionisation energies and adiabatic affinity within 0.05 eV (about 0.5% of an ionisation energy), and in 1 a value changed by over 0.2 eV or only one search found the ion. Of 57 with a transition metal, 54 kept their ionisation energies and adiabatic affinity within 0.05 eV (about 0.5% of an ionisation energy), and in none a value changed by over 0.2 eV or only one search found the ion.", "check_in_a_second_code": "Psi4 1.11 repeated ωB97M-V's single points for 56 small molecules drawn at random, from its own first guess and with no search for the electronic state. Of 99 adiabatic ionisation energies and affinities, 88 agree within 0.02 eV (about 0.2% of an ionisation energy, or 1% of an affinity), and 9 differ by over 0.1 eV. In 8 of those Psi4's total energies are the higher, as they would be if it stopped in a higher state. The median difference is 0.3 meV. ", "doubts": ["Some of these results are doubtful; see the notes after them."], "ionisation": {"vertical_ionisation_energy": {"eV": {"ωB97M-V": 7.01, "PBE0-D3(BJ)": 6.97, "r²SCAN-D4": 6.98, "B2GP-PLYP-D3(BJ)": 7.24}, "agreement": "They agree on its sign, and span 0.27 eV (4% of ωB97M-V's).", "of_which_eV": {"spin–orbit": -0.19}}, "adiabatic_ionisation_energy": {"eV": {"ωB97M-V": 6.8, "PBE0-D3(BJ)": 6.8, "r²SCAN-D4": 6.78, "B2GP-PLYP-D3(BJ)": 7.07}, "agreement": "They agree on its sign, and span 0.29 eV (4% of ωB97M-V's).", "of_which_eV": {"zero-point": 0.01, "spin–orbit": -0.21}}, "the_ion's_relaxation_from_the_neutral's_structure_in_ωB97M-V_eV": -0.2, "the_orbital_that_is_emptied_in_ωB97M-V": {"percent_on": {"Ir 5d": 86, "Ir 6s": 9}, "rms_radius_Å": 1.2, "without_that_electron_it_is_a": "doublet"}}, "attachment": {"adiabatic_electron_affinity": {"eV": {"ωB97M-V": 0.09, "PBE0-D3(BJ)": 0.2, "r²SCAN-D4": 0.29, "B2GP-PLYP-D3(BJ)": 0.03}, "agreement": "They leave its sign open, as one is within 0.05 eV of zero, and span 0.26 eV (289% of ωB97M-V's).", "of_which_eV": {"zero-point": 0.13, "spin–orbit": 0.01}}, "anion's_vertical_detachment_energy": {"eV": {"ωB97M-V": 0.32, "PBE0-D3(BJ)": 0.42, "r²SCAN-D4": 0.44, "B2GP-PLYP-D3(BJ)": 0.23}, "agreement": "They agree on its sign, and span 0.21 eV (66% of ωB97M-V's).", "of_which_eV": {"spin–orbit": 0.01}}, "the_extra_electron's_orbital_in_the_relaxed_anion_in_ωB97M-V": {"percent_on": {"C 2p": 61, "O 2p": 23, "H 1s": 9, "beyond the free atoms' filled and partly filled shells": 5}, "rms_radius_Å": 2.2, "without_that_electron_it_is_a": "singlet"}, "notes": ["At the neutral's structure, Ir(acac)(chd)⁻ isn't bound in these calculations, so no vertical affinity is given."]}, "breaking": {"a_threshold_is": "The least energy that an electron has to bring, for two parts at rest in their lowest forms. An ion can appear later than that, since no barrier or rate of breaking is calculated, and attachment happens only at the molecule's resonances, which aren't calculated either. A negative threshold means that the step gives out energy. To break a bond into neutrals or an ion pair, an electron usually has to excite the molecule first, which can take several eV more than the energy given. Only the breaks that are listed were calculated, and another, such as one within a ligand or the loss of H2 or HX, may need less.", "breaks": [{"parts": [{"species": "Ir(chd)", "name": "(1,3-cyclohexadiene)iridium", "spins": {"Ir(chd)": "doublet", "Ir(chd)⁺": "singlet", "Ir(chd)⁻": "triplet"}, "in_ωB97M-V_eV": {"adiabatic ionisation energy": 5.97, "adiabatic electron affinity": 0.69}}, {"species": "acac", "name": "the neutral radical of the acetylacetonato ligand", "spins": {"acac": "doublet", "acac⁺": "singlet", "acac⁻": "singlet"}, "in_ωB97M-V_eV": {"adiabatic ionisation energy, to acac⁺ (rearranged)": 8.28, "adiabatic electron affinity": 2.71}, "notes": ["acac⁺ has 1 new O–C contact at a bonding distance (1.54 Å).", "In the search's def2-SVP, the lowest form with the neutral's bonds is a triplet 1.3 eV higher, which may not be a minimum."]}], "thresholds": [{"bond dissociation energy at 0 K": "Ir(acac)(chd) → Ir(chd) + acac", "eV": {"ωB97M-V": 5.23, "PBE0-D3(BJ)": 5.15, "r²SCAN-D4": 5.16, "B2GP-PLYP-D3(BJ)": 5.4}, "agreement": "They agree on its sign, and span 0.25 eV (5% of ωB97M-V's).", "of_which_eV": {"zero-point": -0.16, "spin–orbit": -0.06}}, {"dissociative ionisation": "e⁻ + Ir(acac)(chd) → Ir(chd)⁺ + acac + 2 e⁻", "eV": {"ωB97M-V": 11.2, "PBE0-D3(BJ)": 11.16, "r²SCAN-D4": 11.32, "B2GP-PLYP-D3(BJ)": 11.38}, "agreement": "They agree on its sign, and span 0.22 eV (2% of ωB97M-V's).", "of_which_eV": {"zero-point": -0.12, "spin–orbit": 0.03}, "dissociation_energy_of_Ir(acac)(chd)⁺_into_these_in_ωB97M-V_eV": 4.4}, {"dissociative ionisation": "e⁻ + Ir(acac)(chd) → Ir(chd) + acac⁺ (rearranged) + 2 e⁻", "eV": {"ωB97M-V": 13.51, "PBE0-D3(BJ)": 13.52, "r²SCAN-D4": 13.58, "B2GP-PLYP-D3(BJ)": 13.72}, "agreement": "They agree on its sign, and span 0.21 eV (2% of ωB97M-V's).", "of_which_eV": {"zero-point": -0.13, "spin–orbit": -0.06}, "dissociation_energy_of_Ir(acac)(chd)⁺_into_these_in_ωB97M-V_eV": 6.71}, {"dissociative attachment": "e⁻ + Ir(acac)(chd) → Ir(chd)⁻ + acac", "eV": {"ωB97M-V": 4.54, "PBE0-D3(BJ)": 4.46, "r²SCAN-D4": 4.43, "B2GP-PLYP-D3(BJ)": 4.75}, "agreement": "They agree on its sign, and span 0.32 eV (7% of ωB97M-V's).", "of_which_eV": {"zero-point": -0.23, "spin–orbit": -0.04}, "dissociation_energy_of_Ir(acac)(chd)⁻_into_these_in_ωB97M-V_eV": 4.62}, {"dissociative attachment": "e⁻ + Ir(acac)(chd) → Ir(chd) + acac⁻", "eV": {"ωB97M-V": 2.52, "PBE0-D3(BJ)": 2.46, "r²SCAN-D4": 2.45, "B2GP-PLYP-D3(BJ)": 2.59}, "agreement": "They agree on its sign, and span 0.14 eV (6% of ωB97M-V's).", "of_which_eV": {"zero-point": -0.15, "spin–orbit": -0.06}, "dissociation_energy_of_Ir(acac)(chd)⁻_into_these_in_ωB97M-V_eV": 2.6}, {"ion pair": "e⁻ + Ir(acac)(chd) → Ir(chd)⁺ + acac⁻ + e⁻", "eV": {"ωB97M-V": 8.49, "PBE0-D3(BJ)": 8.48, "r²SCAN-D4": 8.62, "B2GP-PLYP-D3(BJ)": 8.57}, "agreement": "They agree on its sign, and span 0.14 eV (2% of ωB97M-V's).", "of_which_eV": {"zero-point": -0.11, "spin–orbit": 0.03}}]}, {"parts": [{"species": "Ir(acac)", "name": "(acetylacetonato)iridium", "spins": {"Ir(acac)": "singlet", "Ir(acac)⁺": "doublet", "Ir(acac)⁻": "quartet"}, "in_ωB97M-V_eV": {"adiabatic ionisation energy": 6.74, "adiabatic electron affinity": 0.72}}, {"species": "chd", "name": "1,3-cyclohexadiene", "spins": {"chd": "singlet", "chd⁺": "doublet"}, "in_ωB97M-V_eV": {"adiabatic ionisation energy": 7.93}, "notes": ["No form of chd⁻ was found that holds its electron and lies less than 1 eV above chd, in ωB97X-D3(BJ) and without zero-point energy."]}], "thresholds": [{"bond dissociation energy at 0 K": "Ir(acac)(chd) → Ir(acac) + chd", "eV": {"ωB97M-V": 4.22, "PBE0-D3(BJ)": 4.36, "r²SCAN-D4": 4.37, "B2GP-PLYP-D3(BJ)": 4.61}, "agreement": "They agree on its sign, and span 0.39 eV (9% of ωB97M-V's).", "of_which_eV": {"zero-point": -0.08, "spin–orbit": -0.11}}, {"dissociative ionisation": "e⁻ + Ir(acac)(chd) → Ir(acac)⁺ + chd + 2 e⁻", "eV": {"ωB97M-V": 10.96, "PBE0-D3(BJ)": 11.14, "r²SCAN-D4": 11.23, "B2GP-PLYP-D3(BJ)": 11.55}, "agreement": "They agree on its sign, and span 0.59 eV (5% of ωB97M-V's).", "of_which_eV": {"zero-point": -0.08, "spin–orbit": -0.29}, "dissociation_energy_of_Ir(acac)(chd)⁺_into_these_in_ωB97M-V_eV": 4.15}, {"dissociative ionisation": "e⁻ + Ir(acac)(chd) → Ir(acac) + chd⁺ + 2 e⁻", "eV": {"ωB97M-V": 12.15, "PBE0-D3(BJ)": 12.16, "r²SCAN-D4": 12.09, "B2GP-PLYP-D3(BJ)": 12.61}, "agreement": "They agree on its sign, and span 0.52 eV (4% of ωB97M-V's).", "of_which_eV": {"zero-point": -0.11, "spin–orbit": -0.11}, "dissociation_energy_of_Ir(acac)(chd)⁺_into_these_in_ωB97M-V_eV": 5.34}, {"dissociative attachment": "e⁻ + Ir(acac)(chd) → Ir(acac)⁻ + chd", "eV": {"ωB97M-V": 3.49, "PBE0-D3(BJ)": 3.7, "r²SCAN-D4": 3.64, "B2GP-PLYP-D3(BJ)": 3.98}, "agreement": "They agree on its sign, and span 0.49 eV (14% of ωB97M-V's).", "of_which_eV": {"zero-point": -0.18, "spin–orbit": -0.18}, "dissociation_energy_of_Ir(acac)(chd)⁻_into_these_in_ωB97M-V_eV": 3.58}, {"ion pair": "e⁻ + Ir(acac)(chd) → Ir(acac)⁻ + chd⁺ + e⁻", "eV": {"ωB97M-V": 11.42, "PBE0-D3(BJ)": 11.5, "r²SCAN-D4": 11.36, "B2GP-PLYP-D3(BJ)": 11.98}, "agreement": "They agree on its sign, and span 0.62 eV (5% of ωB97M-V's).", "of_which_eV": {"zero-point": -0.21, "spin–orbit": -0.18}}]}], "notes": ["In ωB97M-V the lowest dissociative ionisation here is e⁻ + Ir(acac)(chd) → Ir(acac)⁺ + chd + 2 e⁻, at 10.96 eV. Another is lower in B2GP-PLYP-D3(BJ).", "In ωB97M-V the lowest dissociative attachment here is e⁻ + Ir(acac)(chd) → Ir(chd) + acac⁻, at 2.52 eV. It's the lowest in the other methods too."]}, "structures": [{"species": "Ir(acac)(chd)", "spin": "singlet", "in_ωB97X-D3(BJ)": {"parts": [{"part": "Ir", "count": 1, "Hirshfeld_charge_e": 0.17}, {"part": "acac", "count": 1, "distances_Å": {"Ir–O": [2.051, 2.051]}, "Hirshfeld_charge_e": -0.16}, {"part": "chd", "count": 1, "distances_Å": {"Ir–C": [2.069, 2.07, 2.101, 2.101]}, "Hirshfeld_charge_e": -0.02}], "angles_degrees": {"O–Ir–O": [88], "O–Ir–chd": [136]}, "zero_point_energy_eV": 6.553, "atoms_Å": "Ir 0.000 0.000 0.000; C -3.774 0.177 -2.158; C -2.829 0.231 -0.982; O -1.611 -0.015 -1.269; C -3.328 0.521 0.298; C -2.561 0.538 1.473; C -3.233 0.796 2.800; O -1.304 0.338 1.547; H -3.736 -0.831 -2.600; H -4.808 0.413 -1.878; H -3.430 0.884 -2.927; H -4.398 0.706 0.391; H -4.310 0.986 2.697; H -3.076 -0.074 3.456; H -2.752 1.660 3.284; C 2.035 -2.004 0.807; C 1.872 -2.191 -0.715; C 1.314 -0.927 -1.352; C 1.790 0.365 -0.973; C 1.944 0.540 0.459; C 1.592 -0.611 1.227; H 1.426 -2.742 1.353; H 3.080 -2.170 1.122; H 2.832 -2.453 -1.193; H 1.182 -3.022 -0.929; H 0.974 -1.029 -2.389; H 1.876 1.210 -1.660; H 2.152 1.523 0.891; H 1.479 -0.454 2.306"}}, {"species": "Ir(acac)(chd)⁺", "spin": "doublet", "⟨S²⟩_in_ωB97M-V": 0.75, "starts_relaxed": {"by the learned potential": 30, "by DFT": 2}, "in_ωB97X-D3(BJ)": {"parts": [{"part": "Ir", "count": 1, "Hirshfeld_charge_e": 0.47, "Hirshfeld_spin": 0.95}, {"part": "acac", "count": 1, "distances_Å": {"Ir–O": [2.007, 2.007]}, "Hirshfeld_charge_e": 0.08, "Hirshfeld_spin": 0.04}, {"part": "chd", "count": 1, "distances_Å": {"Ir–C": [2.13, 2.131, 2.162, 2.162]}, "Hirshfeld_charge_e": 0.46, "Hirshfeld_spin": 0.01}], "angles_degrees": {"O–Ir–O": [90], "O–Ir–chd": [135]}, "zero_point_energy_eV": 6.563, "atoms_Å": "Ir 0.000 0.000 0.000; C 2.872 -1.794 -2.652; C 1.548 -1.569 -1.986; O 1.559 -0.641 -1.088; C 0.429 -2.331 -2.343; C -0.847 -2.218 -1.779; C -1.968 -3.103 -2.236; O -1.179 -1.383 -0.852; H 3.622 -2.044 -1.885; H 3.197 -0.859 -3.134; H 2.830 -2.596 -3.399; H 0.565 -3.082 -3.120; H -2.785 -2.477 -2.627; H -2.366 -3.655 -1.370; H -1.648 -3.812 -3.009; C -1.473 2.508 0.110; C 0.013 2.909 -0.023; C 0.944 1.861 0.565; C 0.602 1.117 1.711; C -0.796 0.738 1.833; C -1.644 1.160 0.791; H -2.038 3.249 0.699; H -1.960 2.473 -0.876; H 0.283 3.070 -1.078; H 0.220 3.862 0.491; H 2.009 1.967 0.336; H 1.355 0.683 2.375; H -1.111 0.014 2.589; H -2.640 0.707 0.740"}}, {"species": "Ir(acac)(chd)⁻", "spin": "doublet", "⟨S²⟩_in_ωB97M-V": 0.78, "spins_relaxed": ["doublet", "quartet"], "starts_relaxed": {"by the learned potential": 26, "by DFT": 4}, "in_ωB97X-D3(BJ)": {"parts": [{"part": "Ir", "count": 1, "Hirshfeld_charge_e": 0.25, "Hirshfeld_spin": 0.01}, {"part": "acac", "count": 1, "distances_Å": {"Ir–O": [2.02, 2.02]}, "Hirshfeld_charge_e": -0.9, "Hirshfeld_spin": 0.97}, {"part": "chd", "count": 1, "distances_Å": {"Ir–C": [2.057, 2.057, 2.096, 2.096]}, "Hirshfeld_charge_e": -0.35, "Hirshfeld_spin": 0.01}], "angles_degrees": {"O–Ir–O": [90], "O–Ir–chd": [135]}, "zero_point_energy_eV": 6.419, "atoms_Å": "Ir 0.000 0.000 0.000; C -3.681 0.404 -2.225; C -2.803 0.326 -1.004; O -1.569 -0.130 -1.265; C -3.261 0.689 0.267; C -2.536 0.638 1.461; C -3.138 1.040 2.781; O -1.263 0.227 1.560; H -3.782 -0.590 -2.703; H -4.690 0.773 -1.979; H -3.240 1.075 -2.987; H -4.294 1.049 0.333; H -4.186 1.364 2.671; H -3.109 0.198 3.501; H -2.564 1.867 3.243; C 2.208 -1.849 0.776; C 2.045 -2.038 -0.748; C 1.356 -0.828 -1.367; C 1.734 0.503 -0.987; C 1.888 0.682 0.451; C 1.632 -0.507 1.213; H 1.674 -2.647 1.319; H 3.272 -1.928 1.074; H 3.026 -2.214 -1.233; H 1.431 -2.930 -0.958; H 1.010 -0.958 -2.400; H 1.753 1.356 -1.672; H 2.029 1.675 0.889; H 1.515 -0.373 2.296"}}], "notes_on_the_results": {"doubts": ["The doublet of Ir(acac)⁻ lies too close to its quartet to be sure of its spin."]}, "run_times": ["ωB97X-D3(BJ) relaxations of a neutral species, with its vibrations, and its single points in four functionals and with spin–orbit coupling, and its ions at that structure, its Hartree–Fock orbitals and its dipole in small fields, in PySCF (29 atoms): 2,582 s on 16 vCPUs (AMD EPYC).", "search over the ions' shapes, conformers and spins, with the learned potential OrbMol-v2, 5 runs (14 to 29 atoms): 47 to 185 s each on 4 vCPUs (AMD EPYC).", "ωB97X-D3(BJ) relaxations of a cation, with its vibrations, and its single points in four functionals and with spin–orbit coupling, in PySCF (29 atoms): 3,787 s on 16 vCPUs (AMD EPYC).", "ωB97X-D3(BJ) relaxations of an anion, with its vibrations, and its single points in four functionals and with spin–orbit coupling, in PySCF (29 atoms): 4,897 s on 16 vCPUs (Intel Xeon).", "ωB97X-D3(BJ) relaxations of a neutral species, with its vibrations, and its single points in four functionals and with spin–orbit coupling, and its ions at that structure, its Hartree–Fock orbitals and its dipole in small fields, in PySCF, 3 runs (14 to 15 atoms): 653 to 1,564 s each on 8 vCPUs (AMD EPYC).", "ωB97X-D3(BJ) relaxations of a cation, with its vibrations, and its single points in four functionals and with spin–orbit coupling, in PySCF, 3 runs (14 to 15 atoms): 431 to 1,464 s each on 8 vCPUs (AMD EPYC).", "ωB97X-D3(BJ) relaxations of an anion, with its vibrations, and its single points in four functionals and with spin–orbit coupling, in PySCF, 3 runs (14 to 15 atoms): 517 to 3,616 s each on 8 vCPUs (AMD EPYC, Intel Xeon).", "ωB97X-D3(BJ) relaxations of a neutral species, with its vibrations, and its single points in four functionals and with spin–orbit coupling, and its ions at that structure, its Hartree–Fock orbitals and its dipole in small fields, in PySCF (14 atoms): 356 s on 4 vCPUs (AMD EPYC).", "ωB97X-D3(BJ) relaxations of a cation, with its vibrations, and its single points in four functionals and with spin–orbit coupling, in PySCF (14 atoms): 268 s on 4 vCPUs (AMD EPYC).", "ωB97X-D3(BJ) relaxations of an anion, in PySCF (14 atoms): 157 s on 4 vCPUs (AMD EPYC)."]}